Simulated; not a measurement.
{"formula": "YTa2Ru2", "space_group": "I4/mmm", "property": "electric field gradients and quadrupole couplings", "method": {"name": "r²SCAN", "program": "dft", "known_error": "In our tests on 74 crystals, 83 quadrupole couplings of various elements lay typically 10% from the measured ones, and within 25% four times in five, though small ones can be far off."}, "notes": ["The gradients are for atoms at rest. Vzz is the tensor's principal value of largest size. A coupling is the size of eQVzz/h, for the isotope's tabulated quadrupole moment Q (Stone, IAEA, INDC(NDS)-0833, 2021).", "Spin–orbit coupling is left out, which can move the gradients at and beside Ta. In our tests it moved some heavy elements' by next to nothing, and Bi's in Bi₂Se₃ by over half."], "caution": "Some of these results are doubtful; see the notes after them.", "values": {"sites": {"Y": {"Vzz_1e21_V_per_m2": 2.41, "asymmetry": 0.0}, "Ta": {"Vzz_1e21_V_per_m2": 22.8, "asymmetry": 0.0, "isotope": "181Ta", "quadrupole_coupling_size_MHz": 1749, "highest_NQR_line_MHz": 375}, "Ru": {"Vzz_1e21_V_per_m2": -7.63, "asymmetry": 0.0, "Vzz_axis": "along c (towards a neighbouring Ru)", "isotope": "101Ru", "quadrupole_coupling_size_MHz": 84.9, "highest_NQR_line_MHz": 25.5}}}, "structure": {"cell": {"a": 4.336, "c": 10.641}, "sites": [["Y", "2a", 0, 0, 0], ["Ta", "4d", 0, 0.5, 0.25], ["Ru", "4e", 0, 0, 0.3803]], "relaxed_in": "r²SCAN", "starting_structure": "a calculated one from the Open Quantum Materials Database"}, "ground_state": {"method": "r²SCAN", "program": "dft", "energy_above_hull_meV_per_atom": 79, "magnetic_order": "none"}, "notes_on_the_results": {"notes": ["By Löwdin's projections, Ru's d orbitals hold 7.36 electrons, and dxy + dx²−y² − (dxz + dyz)/2 − dz² is −0.03, with z along the axis of Vzz. These counts move charge from anions to cations, so they compare only between sites with like neighbours, and to about 0.03 electron. A positive imbalance makes Vzz more positive, but uneven p orbitals, which aren't counted, often outweigh it.", "At Y and Ta, a coarser mesh of k-points may change the gradient by up to a quarter, or by 0.04 × 10²¹ V/m² where it is small."]}, "run_times": {"this_property": ["r²SCAN single point with electric field gradients, 2 runs (5 atoms): 21 s (1,944 k-points) and 35 s (4,000 k-points) on 4 vCPUs (Intel Xeon).", "r²SCAN single point (5 atoms, 864 k-points): 17 s on 4 vCPUs (Intel Xeon).", "Together these used 4.9 vCPU-minutes."]}}